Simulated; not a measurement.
{"formula": "RbAgThCl6", "space_group": "P-31c", "property": "orbital make-up of the electronic states", "method": {"name": "r²SCAN+rVV10, with Löwdin's projections of the states", "program": "our DFT code", "known_error": "In our tests on 61 crystals, our DFT code and VASP agreed within 0.05 eV on a centre and 1 point on a share nine times in ten, but another choice of orbitals often changes a share by 10 to 60% of itself, and typically moves a centre by 0.1 eV, or by 0.3 for an early metal's d and 0.7 for a metal's p."}, "notes": ["Our DFT code projects the states on free atoms' orbitals, made orthogonal by Löwdin's method, and our own script averages over energy, so counts and shares are approximate.", "A shell's centre is the mean energy of the middle 80% of its filled states, over all its element's atoms, and its marks are the means around their 10% and 90% points. Its count includes its share of the bonds, so a formally empty shell has one too.", "Energies are from the valence-band top, and states are counted down to −12 eV, or −17 for Rb 4p, Th 6d and Cl 3p. A shell may have gaps between its marks, so its centre is a mean and needn't be a level. Weight in a distant band can pull a mark far out, and the centre too.", "The shares of the highest filled and the lowest empty state are means over any states that are degenerate with them. Those within 0.3 eV can differ, since a flatter band nearby can outweigh that state.", "In reality the 5f states of Th are much changed by spin–orbit coupling and by correlation, which are left out, so their figures are only a rough guide.", "The rest of the states lies in shells that aren't named, such as most elements' outer s, or in no orbital, as between the atoms. Most metals' empty p shells aren't projected on, so their neighbours' counts and shares take in part of that weight.", "The d shell of Th is wide enough to take in part of the neighbours' states, so its weight in the filled states can be too high.", "The f shell of Th is empty in the free atom, so its count is mixed in from other states, and its weight in the filled states depends much on the projection.", "r²SCAN puts the empty f levels of Th too low, so their share of the lowest empty states can be too high.", "These states are calculated without spin–orbit coupling, which would split Rb 4p, Th 5f and Th 6d.", "The remaining notes are on the crystal's structure and ground state.", "r²SCAN+rVV10 puts Cu's and Ag's filled d levels too high, so such a compound's gap is typically 1 to 2 eV too narrow, and can close.", "With spin–orbit coupling a gap in r²SCAN+rVV10 is usually too narrow, so it needn't be nearer the real one than the gap without."], "values": {"filled_shells": {"Rb 4p": {"electrons_per_atom": 6.0, "centre_eV": -9.3, "lower_mark_eV": -9.3, "upper_mark_eV": -9.3}, "Ag 4d": {"electrons_per_atom": 9.9, "centre_eV": -1.4, "lower_mark_eV": -3.1, "upper_mark_eV": 0.0}, "Th 6d": {"electrons_per_atom": 2.0, "centre_eV": null, "lower_mark_eV": null, "upper_mark_eV": -2.2}, "Th 5f": {"electrons_per_atom": 0.6, "centre_eV": -1.95, "lower_mark_eV": -2.7, "upper_mark_eV": -1.1}, "Cl 3p": {"electrons_per_atom": 5.4, "centre_eV": -2.33, "lower_mark_eV": -3.3, "upper_mark_eV": -1.2}}, "shares_within_0.3_eV_of_the_valence_band_top_percent": {"Ag 4d": 54, "Cl 3p": 43, "Th 5f": 1, "Th 6d": 1, "the rest": 2}, "shares_within_0.3_eV_of_the_conduction_band_bottom_percent": {"Th 5f": 95, "Cl 3p": 2, "the rest": 2}, "shares_of_the_highest_filled_state_percent": {"Ag 4d": 53, "Cl 3p": 44, "Th 6d": 1, "Th 5f": 1, "the rest": 1}, "shares_of_the_lowest_empty_state_percent": {"Th 5f": 98, "the rest": 1}}, "structure": {"cell": {"a": 6.905, "c": 14.572}, "sites": [["Rb", "2b", 0, 0, 0], ["Ag", "2c", "1/3", "2/3", 0.25], ["Th", "2d", "2/3", "1/3", 0.25], ["Cl", "12i", 0.0057, 0.3628, 0.6417]], "relaxed_in": "r²SCAN+rVV10", "starting_structure": "a calculated one from the Alexandria database"}, "ground_state": {"method": "r²SCAN+rVV10", "program": "our DFT code", "energy_above_hull_meV_per_atom": 67, "magnetic_order": "none"}, "notes_on_the_results": {"notes": ["Part of Th 6d lies far down, among the s bands, which pull its lower mark down to −14.5 eV, and can pull its centre too, which comes out at −4.82 eV, so neither is given as a value.", "The highest energy at which Rb 4p holds most of the states is −9.26 eV, and the next band begins 5.60 eV above that."]}, "run_times": {"this_property": ["Our DFT code, r²SCAN+rVV10 single point with density of states (18 atoms, 75 k-points, 400-point k-mesh for the density of states): 26 s on 16 vCPUs (AMD EPYC)."]}}